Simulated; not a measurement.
{"molecule": "VMe2", "what": "The cross section and rate for the ionisation of dimethylvanadium by electrons, with its polarisability, in the gas", "formula": "C2H6V", "ligands": {"Me": "methyl"}, "about": "Each species is calculated as one molecule in vacuum, in its lowest form found. Molecules are chosen to fill series, and some have never been made.", "series": ["The ions of MMe2, in the gas", "The ions of VX2, in the gas", "The ions of VMeₙ, in the gas"], "method": {"structure": "The lowest form found of the neutral, a quartet, from starts that the learned potential OrbMol-v2 proposed. It was relaxed in ωB97X-D3(BJ), in PySCF.", "cross_section": "The binary-encounter-Bethe (BEB) model of Kim and Rudd (Phys. Rev. A 50, 3954), a formula with no fitted constant, on the binding and kinetic energies of Hartree–Fock orbitals from PySCF 2.15.1. Those are in def2-TZVP. The level with the largest share (53%) of the orbital that ωB97X-D3(BJ)'s ion lacks is moved to ωB97M-V's vertical ionisation energy, as is any that lies above that, and the others keep Hartree–Fock's energies, which are often too deep. The rates depend strongly on those levels, so they're rougher than the peak. It's the total over all the ions that a collision gives, but leaves out excitation followed by autoionisation. Orbitals of like energies are listed together. Atoms beyond Ne have that basis uncontracted, and SBKJC core potentials, after Huo and Kim (Chem. Phys. Lett. 319, 576). Ionisation from those cores is left out.", "on_G₀W₀'s_levels": "The same sum, on ωB97X-D3(BJ)'s orbitals in that basis, with their binding energies from PySCF's G₀W₀ (density-fitted, by analytic continuation), and with no level moved. Each estimates a band of the photoelectron spectrum, without spin–orbit coupling, though beyond about 20 eV a real band often breaks up into satellites. Levels that DFT puts deeper than 40 eV only keep DFT's energies, and are marked so. A level's make-up is Löwdin's, in the free atoms' orbitals. Each spin has levels of its own, which only roughly stand for the ion's multiplets.", "dipole_and_polarisability": "ωB97M-V without its VV10 term, in PySCF, with all electrons in x2c-TZVPPall and diffuse functions. The polarisability is the electronic part alone, from the dipole in small static fields."}, "checks_against_measurements": ["On 1 measured peak cross section of a transition metal's compound, BEB on Hartree–Fock's levels is off by 0.30 Å² (2.0%), but that is too few to judge. BEB on G₀W₀'s levels is off by 9.7%.", "The rates, and the cross sections away from the peak, aren't checked.", "On 23 measured first photoelectron bands of transition metals' compounds (mostly closed shells), G₀W₀ is off by a mean of 0.25 eV (2.6%) and at most 0.7 eV, which passes the limit of 5% that was set beforehand. Their deeper levels aren't checked.", "On 16 measured polarisabilities (of hydrides, halides, three metallocenes and OsO4), ωB97M-V is off by a mean of 0.31 Å³ (3.6%), which passes the limit of 6% that was set beforehand, as do its trends. It had no case like this one, so this counts as unchecked."], "doubts": ["Some of these results are doubtful; see the notes after them."], "vertical_ionisation_energy_eV": {"ωB97M-V": 7.47, "PBE0-D3(BJ)": 7.46, "r²SCAN-D4": 7.41, "B2GP-PLYP-D3(BJ)": 7.56, "CCSD(T)": 7.54}, "Hartree–Fock_orbitals_[binding_eV,kinetic_eV,electrons]": [[9.0, 38.4, 1], [9.3, 40.6, 1, "moved to the ionisation energy"], [9.4, 35.1, 1], [10.4, 29.3, 1], [11.7, 106.0, 1], [12.1, 112.1, 1], [12.3, 89.3, 1], [13.8, 24.8, 5], [14.0, 34.1, 3], [23.8, 32.8, 4], [50.5, 73.6, 3], [57.6, 74.3, 3], [83.7, 40.6, 1], [89.5, 40.8, 1], [303.5, 435.9, 4]], "BEB_cross_section_Å²": {"8 eV": 0.0581, "10 eV": 0.406, "12 eV": 1.02, "15 eV": 2.31, "20 eV": 4.79, "30 eV": 7.92, "50 eV": 10.2, "70 eV": 10.7, "100 eV": 10.3, "200 eV": 8.18, "500 eV": 4.84, "1000 eV": 2.95}, "its_peak": {"eV": 70, "Å²": 10.7}, "BEB_rate_coefficient_for_Maxwellian_electrons_m³_per_s": {"kT = 2 eV": {"value": 5.6e-16, "with_the_methods'_highest_and_lowest_ionisation_energies": [5.5e-16, 5.8e-16]}, "kT = 3 eV": {"value": 3.5e-15, "with_the_methods'_highest_and_lowest_ionisation_energies": [3.4e-15, 3.5e-15]}, "kT = 5 eV": {"value": 1.9e-14, "with_the_methods'_highest_and_lowest_ionisation_energies": [1.8e-14, 1.9e-14]}, "kT = 10 eV": {"value": 8.4e-14, "with_the_methods'_highest_and_lowest_ionisation_energies": [8.3e-14, 8.4e-14]}}, "on_G₀W₀'s_levels": {"G₀W₀_levels_[binding_eV,kinetic_eV,electrons,make-up]": [[7.9, 69.6, 1, "49% V 3d, 33% V 4s"], [8.2, 116.6, 1, "93% V 3d"], [8.3, 94.0, 1, "70% V 3d, 25% C 2p"], [8.9, 40.6, 1, "77% C 2p"], [9.1, 72.2, 1, "47% V 3d, 46% C 2p"], [9.8, 31.6, 1, "72% C 2p"], [10.1, 57.5, 1, "53% C 2p, 34% V 3d"], [13.3, 26.0, 8, "57% C 2p, 38% H 1s"], [21.1, 33.8, 4, "52% C 2s, 42% H 1s"], [45.6, 73.3, 3, "99% V 3p", "DFT's"], [48.8, 74.0, 3, "99% V 3p", "DFT's"], [73.3, 40.4, 1, "98% V 3s", "DFT's"], [76.2, 40.7, 1, "98% V 3s", "DFT's"], [278.0, 435.5, 4, "99% C 1s", "DFT's"]], "BEB_cross_section_Å²": {"8 eV": 0.00859, "10 eV": 0.441, "12 eV": 1.22, "15 eV": 2.78, "20 eV": 5.43, "30 eV": 8.87, "50 eV": 11.4, "70 eV": 11.8, "100 eV": 11.5, "200 eV": 9.13, "500 eV": 5.41, "1000 eV": 3.3}, "its_peak": {"eV": 71, "Å²": 11.8}, "BEB_rate_coefficient_for_Maxwellian_electrons_m³_per_s": {"kT = 2 eV": 6.3e-16, "kT = 3 eV": 4e-15, "kT = 5 eV": 2.1e-14, "kT = 10 eV": 9.4e-14}, "agreement": "Its first level, at 7.86 eV, is 5% above ωB97M-V's vertical ionisation energy. Its peak is 11% above that on Hartree–Fock's levels, and its rate at kT = 3 eV is 15% above theirs."}, "in_ωB97M-V": {"dipole_moment_D": 2.18, "mean_polarisability_Å³": 10.8}, "atoms_in_ωB97X-D3(BJ)_Å": "V 0.000 0.000 0.000; C 1.479 -0.138 -1.457; H 1.243 -0.886 -2.221; H 1.680 0.815 -1.964; H 2.415 -0.453 -0.972; C -1.369 -1.493 0.473; H -1.632 -1.521 1.539; H -1.017 -2.488 0.185; H -2.298 -1.302 -0.086", "notes_on_the_results": {"doubts": ["In the reference determinant of CCSD(T), VMe2⁺ at the neutral's structure is a mixture of spins (⟨S²⟩ is 2.30, against 2.00 for a pure triplet), which makes CCSD(T) and B2GP-PLYP-D3(BJ) less sure."]}, "run_times": ["ωB97X-D3(BJ) relaxations of a neutral species, with its vibrations, and its single points in four functionals and with spin–orbit coupling, and its ions at that structure, its Hartree–Fock orbitals and its dipole in small fields, in PySCF (9 atoms): 746 s on 4 vCPUs (AMD EPYC).", "ωB97X-D3(BJ) single points of a neutral and its cation, with the neutral's Hartree–Fock orbitals and G0W0 levels, in PySCF (9 atoms): 54 s on 4 vCPUs (AMD EPYC)."]}